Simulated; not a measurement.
{"formula": "C30H22N2S6", "space_group": "P-1", "property": "Bader charges", "method": {"name": "r²SCAN+rVV10, with Bader's analysis of the density", "program": "our DFT code", "known_error": "In our tests on over 100 crystals, our DFT code's and VASP's mean charges of an element differed by 0.01 e in the median, and by about 0.3 e at most, in perchlorates, where our DFT code's match a calculation with all the electrons."}, "notes": ["Sites are numbered by element in the order of the structure's list, and are given only where an element's atoms differ by 0.05 e or more.", "A Bader charge is not an oxidation state: in a salt it's usually smaller, and in an alloy it also counts how the atoms share the space.", "Our own script averages the atoms' charges, and gives any maximum of the density on a bond between two like atoms of a non-metal or metalloid to those atoms."], "caution": "The crystal's structure or ground state is in some doubt; see the notes after the results.", "values": {"mean_charges_e": {"C": 0.0, "H": 0.05, "N": -1.28, "S": 0.26}, "charges_of_unlike_sites_e": {"C1": -0.03, "C2": -0.04, "C3": -0.04, "C4": -0.04, "C5": -0.01, "C6": 0.33, "C7": -0.01, "C8": -0.03, "C9": -0.02, "C10": -0.05, "C11": -0.02, "C12": -0.01, "C13": -0.12, "C14": -0.03, "C15": 0.1, "H1": 0.05, "H2": 0.05, "H3": 0.06, "H4": 0.07, "H5": 0.06, "H6": 0.01, "H7": 0.04, "H8": 0.04, "H9": 0.07, "H10": 0.05, "H11": 0.02, "S1": 0.19, "S2": 0.38, "S3": 0.23}, "mean_basin_volumes_Å3": {"C": 9.9, "H": 6.3, "N": 10.4, "S": 27.1}}, "structure": {"cell": {"a": 7.263, "b": 8.115, "c": 11.628, "alpha": 69.03, "beta": 77.05, "gamma": 92.85}, "sites": [["C", "2i", 0.0132, 0.4451, 0.2154], ["C", "2i", 0.0912, 0.3154, 0.2949], ["C", "2i", 0.1205, 0.5514, 0.0918], ["C", "2i", 0.1516, 0.852, 0.2478], ["C", "2i", 0.281, 0.2888, 0.2533], ["C", "2i", 0.2925, 0.614, 0.3882], ["C", "2i", 0.3072, 0.5286, 0.0452], ["C", "2i", 0.3457, 0.7684, 0.8311], ["C", "2i", 0.3693, 0.6735, 0.4802], ["C", "2i", 0.3636, 0.1583, 0.3355], ["C", "2i", 0.3907, 0.3948, 0.1267], ["C", "2i", 0.419, 0.6361, 0.9154], ["C", "2i", 0.4328, 0.9591, 0.0575], ["C", "2i", 0.4524, 0.869, 0.7065], ["C", "2i", 0.4633, 0.817, 0.1666], ["H", "2i", 0.0106, 0.2333, 0.3913], ["H", "2i", 0.0533, 0.6522, 0.0322], ["H", "2i", 0.1324, 0.5343, 0.7525], ["H", "2i", 0.1432, 0.5553, 0.4286], ["H", "2i", 0.2024, 0.7968, 0.8603], ["H", "2i", 0.2934, 0.7765, 0.5006], ["H", "2i", 0.278, 0.0805, 0.4316], ["H", "2i", 0.3496, 0.5591, 0.5696], ["H", "2i", 0.3737, 0.5164, 0.3639], ["H", "2i", 0.3876, 0.9695, 0.6446], ["H", "2i", 0.5213, 0.7248, 0.4422], ["N", "2i", 0.3018, 0.7608, 0.2674], ["S", "2i", 0.055, 0.1761, 0.6488], ["S", "2i", 0.2024, 0.0116, 0.0919], ["S", "2i", 0.3346, 0.2657, 0.8269]], "relaxed_in": "r²SCAN+rVV10", "starting_structure": "a measured one from the Crystallography Open Database"}, "ground_state": {"method": "r²SCAN+rVV10", "program": "our DFT code", "energy_above_hull_meV_per_atom": 162, "magnetic_order": "none"}, "notes_on_the_results": {"notes": ["The remaining notes are on the crystal's structure and ground state.", "Its volume ends 6% smaller than in the measured structure from which it began. The calculation leaves out thermal and zero-point expansion.", "In r²SCAN+rVV10, a gap as narrow as this crystal's is often half the real one, or less."]}, "run_times": {"this_property": ["Our DFT code, r²SCAN+rVV10 single point with Bader charges (60 atoms, 72 k-points): 31 s on 16 vCPUs (AMD EPYC)."]}}